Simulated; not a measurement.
{"capacitor": "A film of polar (Pca2₁) Hf₀.₅Zr₀.₅O₂ (001), 8 cation planes thick, at the polar bulk's lattice, between Mo(110) electrodes, with Ti in place of all the outermost cations at the top face", "model": "It's a periodic stack at 0 K, which starts as one domain with abrupt, coherent interfaces, though the search may move their outermost anions. One slab of the electrode joins the film's top to the next image's bottom, which shorts the capacitor. The cell's area is 79.2 Å², each plane has 6 of the film's cations, and the electrodes are strained onto it. The alloy is one ordered arrangement, with the same composition in every layer, so its gap can differ from a random alloy's. Unless a change is named, the film starts stoichiometric, with each face ending in half of a plane of O, one for each outermost cation. Polarisation is counted from the cubic fluorite's, with every O kept between its two planes of cations.", "method": "Plane-wave PAW DFT in VASP 6.6.1 at 520 eV, with 2 irreducible k-points, Gaussian smearing of 0.15 eV and no spin. For each face the learned potential PET-MAD proposed structures, from a basin-hopping search of the registry and the outermost atoms' places, at one orientation of the electrode. Where it found several low ones, they were ranked by three DFT steps each, in a film of 6 cation planes whose middle was held as in the bulk. The whole stack's atoms and its third cell vector were then relaxed in r²SCAN+rVV10, with PET-MAD proposing the steps. Every other method is a single point on that structure. A barrier is the distance from the Fermi level to the film's band edge, extrapolated to its outermost cations along the straight line of the electrostatic potential at its middle's atoms, whose slope is the field. In a polar (001) fluorite that line is fitted with a tail from each face, which falls to 31% a plane, so its field is the one that the middle would have without the faces' distortions. r²SCAN+rVV10's edges are those of a crystal that repeats the film's middle, on a Γ-centred mesh and without spin–orbit coupling. Each other method's edges are those, moved by its difference from r²SCAN+rVV10 in the bulk. r²SCAN+rVV10, PBEsol, LDA and RPBE, whose gaps are too small, are each self-consistent in the whole stack, as is TASK, whose gap is wider. The values with HSE06's edges keep r²SCAN+rVV10's potential and Fermi level in the stack. The polarisation is the Berry phase of the crystal that repeats the middle, and the displacement field adds the electrons' response to the film's field, by PBEsol's optical permittivity. A layer's offset is null where it lacks a fifth or more of the bulk's anions. A contact is a pair within 1.2 times the sum of its covalent radii, and isn't a bond where anions lie between two metals.", "known_errors": "These ideal interfaces miss our marks against measured ones, which are rough, oxidised and full of defects. Our 52 barriers with HSE06's edges are a mean of 0.6 eV (28%) off, counting three that we couldn't calculate as wholly wrong, and their changes between electrodes 0.47 eV (94%), with 71% of signs right. In GaN the Fermi level always came out too near the valence band, by up to 1.2 eV. In our own tests, HSE06 in the whole stack differed from its edges alone by a mean of 0.15 eV, and by up to 0.7 (25%). An electrode twice as thick moved two stacks' barriers by up to 0.07 eV (3%), and Quantum ESPRESSO matched VASP's PBEsol barriers to a mean of 0.01 eV (under 1%). The barriers' changes on switching also miss our mark. Eight are a mean of 0.7 eV (130%) from measured ones, which is worse than guessing no change. SrRuO₃'s screening length on BaTiO₃ is 2.1 and 3.4 times two measured ones. An electrode twice as thick moved two stacks' changes by 0.05 eV (14 and 10%). The four built-in voltages that we checked against measurements were a mean of 1.3 V (about 190%) off, and two had the wrong sign. These energies have no measured values to be checked against. Faces of nearly the same energy can have very different barriers, and the search can miss a lower one. Between HfO₂, Hf₀.₅Zr₀.₅O₂ and ZrO₂ on one electrode, beyond the usual shift between those films, 30% of the barriers differed by over 0.25 eV (14% of their mean), and the worst by 2.5 eV, which can reverse the change on switching. So such a difference may come from the face that was found, and not from the film or electrode.", "numerical_checks": {"polarised_upwards": "The relaxation took 5 DFT points, and left a largest force of 0.039 eV/Å. With the faces' tails fitted, r²SCAN+rVV10's voltage across the film, as the top's barrier less the bottom's, is 0.51 V, where a plain line gives 0.22. A single point with spin ended with no moment over 0.05 µB. A finer k-mesh moves PBEsol's barriers by up to 0.013 eV (0.3% of its gap), and the voltage across the film from 0.487 to 0.484 V (by 1%).", "polarised_downwards": "The relaxation took 6 DFT points, and left a largest force of 0.023 eV/Å. With the faces' tails fitted, r²SCAN+rVV10's voltage across the film, as the top's barrier less the bottom's, is -0.42 V, where a plain line gives -0.23. A single point with spin ended with no moment over 0.05 µB. A finer k-mesh moves PBEsol's barriers by up to 0.022 eV (0.5% of its gap), and the voltage across the film from -0.379 to -0.401 V (by 6%)."}, "the_film's_bulk": {"lattice": "stress-free", "atoms_in_its_cell": 12, "that_cell's_r²SCAN+rVV10_edges_A": [5.245, 5.035, 5.057], "angles_deg": [90.0, 90.0, 90.0], "gaps_eV": {"r²SCAN+rVV10": 4.59, "PBEsol": 4.03, "LDA": 3.97, "RPBE": 4.14, "TASK": 5.33, "HSE06": 5.75}, "the_polar_phase's_r²SCAN+rVV10_polarisation_across_the_film_uC_per_cm2": 54.7, "its_PBEsol_optical_permittivity": 5.22}, "the_electrodes": {"crystal": "bcc Mo", "face": "Mo(110)", "r²SCAN+rVV10_bulk_a_b_c_A": [3.14, 3.14, 3.14], "principal_strains_to_fit_the_film_percent": [2.6, 0.7], "atomic_planes": 5, "atoms_in_its_first_plane": {"Mo": 11}}, "on_switching": {"about": "Each polarity has its own lowest interfaces, so these include any change in their bonding or registry, which a real electrode may not follow. The effective screening length is ε₀ times the barrier's change over the displacement field's, and is negative where that bonding outweighs the imperfect screening.", "the_bottom_electrode": {"electron_barrier_with_the_polarisation_pointing_away_less_towards_it_eV": {"r²SCAN+rVV10": 0.06, "PBEsol": 0.02, "LDA": 0.03, "RPBE": 0.02, "TASK": 0.07, "the_methods_agree_in_sign": "too close to tell", "PBEsol_on_a_finer_k-mesh": 0.01}, "r²SCAN+rVV10_effective_screening_length_A": 0.004}, "the_top_electrode": {"electron_barrier_with_the_polarisation_pointing_away_less_towards_it_eV": {"r²SCAN+rVV10": -0.99, "PBEsol": -0.89, "LDA": -0.88, "RPBE": -0.9, "TASK": -1.09, "the_methods_agree_in_sign": "yes", "PBEsol_on_a_finer_k-mesh": -0.9}, "r²SCAN+rVV10_effective_screening_length_A": -0.074}, "built-in_voltage_as_the_top's_electron_barrier_less_the_bottom's_interpolated_to_no_displacement_field_V": {"r²SCAN+rVV10": 0.04, "PBEsol": 0.05, "LDA": 0.08, "RPBE": 0.06, "TASK": 0.09, "the_methods_agree_in_sign": "too close to tell"}, "mean_of_the_two_electron_barriers_upwards_less_downwards_eV": {"r²SCAN+rVV10": 0.52, "PBEsol": 0.45, "LDA": 0.45, "RPBE": 0.46, "TASK": 0.58, "the_methods_agree_in_sign": "yes"}, "energy_polarised_upwards_less_downwards_J_per_m2": {"r²SCAN+rVV10": -0.63, "PBEsol": -0.57, "LDA": -0.6, "RPBE": -0.47, "the_methods_agree_in_sign": "yes", "PBEsol_on_a_finer_k-mesh": -0.57}, "r²SCAN+rVV10_voltage_on_the_top_electrode_that_would_make_both_equally_stable_to_first_order_V": 0.53}, "what_the_change_does": {"about": "These are against the same capacitor with no change. The changed face was searched afresh, so they include any change in its reconstruction or registry, which can outweigh a small change's own effect.", "without_the_change": "It stays polar, with 98% of the bulk's polarisation across its middle.", "polarised_upwards": {"outcome": "It stays polar, with 108% of the bulk's polarisation across its middle.", "shift_of_the_top's_electron_barrier_eV": {"r²SCAN+rVV10": 0.69, "PBEsol": 0.63, "LDA": 0.66, "RPBE": 0.65, "TASK": 0.8, "the_methods_agree_in_sign": "yes"}}, "polarised_downwards": {"outcome": "It stays polar, with 105% of the bulk's polarisation across its middle.", "shift_of_the_top's_electron_barrier_eV": {"r²SCAN+rVV10": -0.38, "PBEsol": -0.32, "LDA": -0.29, "RPBE": -0.32, "TASK": -0.38, "the_methods_agree_in_sign": "yes"}}}, "polarised_upwards": {"outcome": "It stays polar, with 108% of the bulk's polarisation across its middle.", "between_the_outermost_cation_planes_A": 17.38, "barriers_at_the_bottom_and_top_eV": {"HSE06's edges on r²SCAN+rVV10's line-up": {"for_electrons": [2.09, 2.6], "for_holes": [3.69, 3.18]}, "r²SCAN+rVV10": {"for_electrons": [1.67, 2.18], "for_holes": [2.95, 2.44]}, "PBEsol": {"for_electrons": [1.41, 1.89], "for_holes": [2.65, 2.16]}, "LDA": {"for_electrons": [1.35, 1.86], "for_holes": [2.65, 2.14]}, "RPBE": {"for_electrons": [1.47, 1.98], "for_holes": [2.7, 2.19]}, "TASK": {"for_electrons": [2.0, 2.6], "for_holes": [3.36, 2.75]}, "PBEsol_on_a_finer_k-mesh": {"for_electrons": [1.42, 1.9], "for_holes": [2.64, 2.15]}}, "upward_field_in_the_film_MV_per_cm": {"r²SCAN+rVV10": 2.9, "PBEsol": 2.8, "LDA": 2.9, "RPBE": 2.9, "TASK": 3.5}, "r²SCAN+rVV10_in_the_middle": {"upward_polarisation_of_its_structure_at_no_field_uC_per_cm2": 59.1, "upward_displacement_field_uC_per_cm2": 60.4, "strain_across_the_film_percent": -0.3}, "r²SCAN+rVV10_cation_planes_from_the_bottom": {"height_A": [0.0, 2.5, 5.04, 7.56, 10.09, 12.6, 15.09, 17.38], "cations'_offset_above_their_layer's_anions_A": [null, 0.29, 0.31, 0.31, 0.32, 0.32, 0.33, null], "that_offset_in_the_bulk_A": [0.29, 0.29, 0.29, 0.29, 0.29, 0.29, 0.29, 0.29], "states_at_the_Fermi_level_per_eV_and_cation": [0.086, 0.0045, 0.00023, 2.2e-05, 7.6e-05, 0.0011, 0.012, 0.4], "cations'_mean_Bader_charge_e": [2.46, 2.67, 2.67, 2.67, 2.67, 2.67, 2.66, 1.95]}, "r²SCAN+rVV10_interfaces": {"bottom": {"outermost_cations_to_the_electrode's_first_plane_A": 2.8, "that_plane's_buckling_A": 0.27, "outermost_non-metals'_heights_beyond_those_cations_A": {"O": [1.17, 1.21, 1.24, 1.36, 1.37, 1.49]}, "contacts_from_the_film_to_the_electrode": [{"pair": "O–Mo", "per_nm2": 18.9, "shortest_and_mean_A": [2.06, 2.18]}, {"pair": "Zr–Mo", "per_nm2": 13.9, "shortest_and_mean_A": [2.95, 3.42]}, {"pair": "Hf–Mo", "per_nm2": 12.6, "shortest_and_mean_A": [2.96, 3.43]}], "Bader_charge_of_the_electrode's_nearer_half_e_per_nm2": 3.15, "outermost_non-metals'_mean_Bader_charges_e": {"O": -1.24}, "search": "PET-MAD relaxed 192 structures, and DFT tried 4. In J/m² over the chosen one they had 0.00, 0.04, 0.14, 0.15 in r²SCAN+rVV10, roughly, and 0.00, 0.05, 0.10, 0.11 on PET-MAD."}, "top": {"outermost_cations_to_the_electrode's_first_plane_A": 2.42, "that_plane's_buckling_A": 0.36, "outermost_non-metals'_heights_beyond_those_cations_A": {"O": [0.16, 0.23, 0.38, 0.65, 0.71, 1.18]}, "contacts_from_the_film_to_the_electrode": [{"pair": "O–Mo", "per_nm2": 12.6, "shortest_and_mean_A": [2.08, 2.15]}, {"pair": "Ti–Mo", "per_nm2": 27.8, "shortest_and_mean_A": [2.63, 3.12]}], "the_film_is_reconstructed_here": "Its atoms under the outermost cations lie up to 0.5 Å from the bulk's sites.", "Bader_charge_of_the_electrode's_nearer_half_e_per_nm2": 1.25, "outermost_non-metals'_mean_Bader_charges_e": {"O": -1.19}, "search": "PET-MAD relaxed 192 structures, and DFT tried 4. In J/m² over the chosen one they had 0.00, 0.04, 0.07, 0.08 in r²SCAN+rVV10, roughly, and 0.00, 0.01, 0.03, 0.06 on PET-MAD."}}, "r²SCAN+rVV10_structure": {"formula": "O96Hf21Zr21Ti6Mo55", "cell_A": [[5.245, 0.0, 0.0], [0.005, 15.105, 0.0], [1.855, 4.936, 31.281]], "only_these_atoms_are_printed": "those from 0.7 Å inside the outermost cations' planes to 3.7 Å outside", "atoms_x_y_z_A": "Mo 3.40 13.16 -2.96; Mo 0.66 14.70 -2.94; Mo 2.10 6.35 -2.91; Mo 4.91 5.02 -2.86; Mo 3.88 10.61 -2.86; Mo 2.43 3.53 -2.75; Mo 0.97 11.88 -2.75; Mo 1.54 9.33 -2.74; Mo 2.99 0.81 -2.71; Mo 5.19 2.13 -2.69; Mo 4.36 7.67 -2.69; O 1.32 4.98 -1.49; O 3.39 9.17 -1.37; O 4.14 3.72 -1.36; O 0.72 13.47 -1.24; O 3.32 14.31 -1.21; O 0.65 8.33 -1.17; Hf 5.06 14.98 -0.04; Zr 2.44 7.65 -0.03; Zr 2.43 12.70 -0.03; Hf 5.07 9.99 -0.02; Zr 2.58 2.53 0.03; Hf 5.12 4.99 0.09; O 0.79 1.59 0.60; O 3.40 5.97 0.66; O 3.40 11.02 0.66; Ti 0.33 2.65 17.20; Ti 2.90 5.21 17.38; Ti 0.21 7.69 17.41; Ti 2.70 14.85 17.42; Ti 0.03 12.63 17.42; Ti 2.77 9.94 17.44; O 2.00 6.86 17.53; O 4.65 5.93 17.60; O 4.11 11.21 17.76; O 1.71 1.25 18.03; O 1.46 11.37 18.09; O 4.56 1.83 18.56; Mo 1.99 7.23 19.63; Mo 0.57 0.28 19.67; Mo 4.77 5.82 19.70; Mo 2.82 1.81 19.76; Mo 1.41 9.94 19.77; Mo 1.21 12.69 19.77; Mo 3.97 11.34 19.83; Mo 4.33 8.59 19.85; Mo 3.53 14.01 19.87; Mo 2.38 4.47 19.91; Mo 5.24 3.18 19.99"}}, "polarised_downwards": {"outcome": "It stays polar, with 105% of the bulk's polarisation across its middle.", "between_the_outermost_cation_planes_A": 17.4, "barriers_at_the_bottom_and_top_eV": {"HSE06's edges on r²SCAN+rVV10's line-up": {"for_electrons": [2.04, 1.61], "for_holes": [3.73, 4.16]}, "r²SCAN+rVV10": {"for_electrons": [1.61, 1.19], "for_holes": [3.0, 3.42]}, "PBEsol": {"for_electrons": [1.39, 1.01], "for_holes": [2.66, 3.04]}, "LDA": {"for_electrons": [1.32, 0.98], "for_holes": [2.67, 3.01]}, "RPBE": {"for_electrons": [1.45, 1.07], "for_holes": [2.71, 3.09]}, "TASK": {"for_electrons": [1.92, 1.51], "for_holes": [3.42, 3.83]}, "PBEsol_on_a_finer_k-mesh": {"for_electrons": [1.41, 1.01], "for_holes": [2.64, 3.04]}}, "upward_field_in_the_film_MV_per_cm": {"r²SCAN+rVV10": -2.4, "PBEsol": -2.2, "LDA": -2.0, "RPBE": -2.2, "TASK": -2.4}, "r²SCAN+rVV10_in_the_middle": {"upward_polarisation_of_its_structure_at_no_field_uC_per_cm2": -57.7, "upward_displacement_field_uC_per_cm2": -58.8, "strain_across_the_film_percent": -0.1}, "r²SCAN+rVV10_cation_planes_from_the_bottom": {"height_A": [0.0, 2.5, 5.02, 7.54, 10.07, 12.6, 15.13, 17.4], "cations'_offset_above_their_layer's_anions_A": [null, -0.3, -0.31, -0.3, -0.3, -0.3, -0.28, null], "that_offset_in_the_bulk_A": [-0.29, -0.29, -0.29, -0.29, -0.29, -0.29, -0.29, -0.29], "states_at_the_Fermi_level_per_eV_and_cation": [0.17, 0.0089, 0.00073, 5.1e-05, 9.8e-05, 0.00093, 0.01, 0.4], "cations'_mean_Bader_charge_e": [2.26, 2.66, 2.67, 2.67, 2.67, 2.67, 2.66, 2.09]}, "r²SCAN+rVV10_interfaces": {"bottom": {"outermost_cations_to_the_electrode's_first_plane_A": 2.56, "that_plane's_buckling_A": 0.35, "outermost_non-metals'_heights_beyond_those_cations_A": {"O": [0.25, 0.36, 0.46, 0.78, 0.82, 1.1]}, "contacts_from_the_film_to_the_electrode": [{"pair": "O–Mo", "per_nm2": 11.4, "shortest_and_mean_A": [2.12, 2.18]}, {"pair": "Hf–Mo", "per_nm2": 13.9, "shortest_and_mean_A": [2.8, 3.26]}, {"pair": "Zr–Mo", "per_nm2": 13.9, "shortest_and_mean_A": [2.8, 3.18]}], "Bader_charge_of_the_electrode's_nearer_half_e_per_nm2": 0.24, "outermost_non-metals'_mean_Bader_charges_e": {"O": -1.26}, "search": "PET-MAD relaxed 192 structures, and DFT tried 4. In J/m² over the chosen one they had 0.17, 0.00, 0.04, 0.03 in r²SCAN+rVV10, roughly, and -0.03, 0.00, 0.01, 0.01 on PET-MAD."}, "top": {"outermost_cations_to_the_electrode's_first_plane_A": 2.89, "that_plane's_buckling_A": 0.21, "outermost_non-metals'_heights_beyond_those_cations_A": {"O": [1.51, 1.51, 1.57, 1.58, 1.6, 1.62]}, "contacts_from_the_film_to_the_electrode": [{"pair": "O–Mo", "per_nm2": 22.7, "shortest_and_mean_A": [2.03, 2.16]}, {"pair": "Ti–Mo", "per_nm2": 20.2, "shortest_and_mean_A": [2.79, 3.37]}], "Bader_charge_of_the_electrode's_nearer_half_e_per_nm2": 4.69, "outermost_non-metals'_mean_Bader_charges_e": {"O": -1.17}, "search": "PET-MAD relaxed 192 structures, and DFT tried 4. In J/m² over the chosen one they had 0.04, 0.07, 0.11, 0.00 in r²SCAN+rVV10, roughly, and -0.04, -0.01, -0.01, 0.00 on PET-MAD."}}, "r²SCAN+rVV10_structure": {"formula": "O96Ti6Hf21Zr21Mo55", "cell_A": [[5.245, 0.0, 0.0], [0.005, 15.105, 0.0], [2.322, -1.674, 31.53]], "only_these_atoms_are_printed": "those from 0.7 Å inside the outermost cations' planes to 3.7 Å outside", "atoms_x_y_z_A": "Mo 2.71 0.52 -2.74; Mo 5.12 1.91 -2.72; Mo 0.80 11.52 -2.59; Mo 1.14 8.78 -2.57; Mo 3.72 10.16 -2.56; Mo 1.45 6.06 -2.56; Mo 3.84 7.40 -2.54; Mo 2.09 3.28 -2.54; Mo 0.41 14.23 -2.49; Mo 4.44 4.75 -2.44; Mo 3.13 12.80 -2.40; O 3.94 1.06 -1.10; O 3.70 8.76 -0.82; O 3.43 3.61 -0.78; O 1.05 8.96 -0.46; O 0.54 14.33 -0.36; O 3.14 13.16 -0.25; Zr 2.43 10.31 -0.08; Zr 2.46 5.24 -0.07; Hf 5.12 7.44 -0.05; Hf 5.06 12.49 0.01; Zr 2.44 15.05 0.06; Hf 4.92 2.41 0.13; O 4.39 8.53 16.81; O 4.40 3.56 16.84; O 4.33 13.57 16.85; O 1.77 9.10 16.86; O 1.77 4.07 16.87; O 1.76 14.11 16.93; Ti 0.08 10.05 17.23; Ti 0.11 15.10 17.26; Ti 2.70 7.57 17.40; Ti 0.14 5.02 17.46; Ti 2.80 2.64 17.52; Ti 2.71 12.59 17.55; O 1.73 6.99 18.91; O 2.13 11.26 18.92; O 4.54 5.79 18.98; O 4.91 9.94 18.99; O 2.65 1.48 19.00; O 0.15 0.31 19.02; Mo 3.38 7.25 20.19; Mo 3.16 9.74 20.22; Mo 1.65 3.09 20.24; Mo 0.98 5.63 20.28; Mo 4.35 1.79 20.28; Mo 0.74 8.48 20.31; Mo 0.40 11.33 20.31; Mo 2.67 12.68 20.34; Mo 3.93 4.31 20.34; Mo 1.98 0.11 20.35; Mo 4.93 13.88 20.40"}}, "run_times": ["r²SCAN+rVV10 relaxation of the film's bulk crystal in VASP (12 atoms): 974 s on 32 vCPUs (AMD EPYC).", "r²SCAN+rVV10, PBEsol, LDA, RPBE, TASK band edges of the film's bulk crystal in VASP (12 atoms): 110 s on 32 vCPUs (AMD EPYC).", "HSE06 band edges of the film's bulk crystal in VASP (12 atoms): 2,856 s on 32 vCPUs (AMD EPYC).", "r²SCAN+rVV10 Berry phases and PBEsol optical permittivity of the film's bulk crystal in VASP (12 atoms): 1,084 s on 32 vCPUs (AMD EPYC).", "r²SCAN+rVV10 relaxation of an electrode's bulk crystal in VASP (2 atoms): 164 s on 16 vCPUs (AMD EPYC).", "search for an interface's structure with the learned potential PET-MAD, 4 runs (127 atoms): 740 to 1,125 s each on 32 vCPUs (AMD EPYC).", "first relaxation of a capacitor with the learned potential PET-MAD, 18 runs (163 to 199 atoms): 18 to 30 s each on 8 vCPUs (AMD EPYC, Intel Xeon).", "r²SCAN+rVV10 relaxation of a capacitor in VASP, with steps from PET-MAD, 18 runs (163 to 199 atoms): 1,521 to 10,196 s each on 32 vCPUs (AMD EPYC, Intel Xeon).", "r²SCAN+rVV10 single point of a capacitor in VASP, with Bader charges by critic2, 3 runs (199 atoms): 1,023 to 2,092 s each on 32 vCPUs (AMD EPYC, Intel Xeon).", "PBEsol, LDA, RPBE single points of a capacitor in VASP, 3 runs (199 atoms): 1,078 to 2,314 s each on 32 vCPUs (AMD EPYC, Intel Xeon).", "PBEsol single point of a capacitor in VASP, 3 runs (199 atoms): 1,332 to 1,620 s each on 32 vCPUs (AMD EPYC).", "r²SCAN+rVV10 single point of a capacitor with spin in VASP, 3 runs (199 atoms): 3,167 to 4,550 s each on 32 vCPUs (AMD EPYC).", "TASK single point of a capacitor in VASP, 3 runs (199 atoms): 1,788 to 3,344 s each on 32 vCPUs (AMD EPYC, Intel Xeon).", "r²SCAN+rVV10 band edges and Berry phase of a crystal that repeats the film's middle in VASP, 3 runs (12 atoms): 74 to 89 s each on 32 vCPUs (AMD EPYC, Intel Xeon)."]}